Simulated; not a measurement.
{"material": "amorphous Si₅₇H₄₃ at 1.873 g/cm³", "nominal_atomic_percent": {"H": 43.0, "Si": 57.0}, "how_its_cells_were_made": "Learned potentials (NEPs) cooled 6 melts of about 144 atoms (starting temperature 2000 to 2300 K) at 4.4 to 300 K/ps, at the stated density. Of several coolings of each, the amorphous one of lowest energy was annealed by the learned potential PET-MAD. The amorphous ones were 6 from NEP89. VASP, in r²SCAN+rVV10 without spin, then relaxed each glass's atoms at 0 K. Springs hindered gas molecules from forming while it was hot. The density is an input. So fast a quench leaves far more dangling bonds than a real film has, and the composition may really crystallise or unmix.", "cell": "Number 5 of 6. One cell's values scatter about the glass's.", "atoms_in_the_cell": {"H": 62, "Si": 83}, "structure": {"method": "A learned potential's quench, last relaxed in r²SCAN+rVV10 by our DFT code.", "cubic_cell_side_angstrom": 12.85, "positions_angstrom": {"H": [[11.49, 10.91, 4.14], [6.57, 12.32, 11.98], [7.33, 2.42, 11.16], [6.52, 11.9, 3.66], [3.29, 9.15, 9.82], [0.64, 5.74, 5.54], [3.56, 10.43, 7.81], [9.43, 1.26, 8.6], [11.59, 4.07, 9.62], [8.88, 10.61, 10.84], [12.29, 6.21, 0.77], [9.43, 0.05, 10.42], [7.89, 8.51, 10.01], [5.62, 4.45, 6.01], [10.98, 9.81, 8.41], [0.39, 5.33, 8.92], [0.49, 7.7, 9.41], [12.03, 7.07, 11.37], [11.71, 9.23, 10.33], [1.04, 6.13, 11.87], [1.35, 10.17, 8.7], [11.88, 2.02, 4.9], [5.51, 11.56, 6.04], [1.37, 0.95, 4.59], [3.69, 10.72, 11.78], [6.24, 9.86, 11.12], [11.93, 11.4, 10.22], [9.9, 10.83, 2.33], [7.19, 1.57, 8.01], [12.54, 12.47, 7.52], [5.09, 4.88, 3.27], [5.11, 0.88, 7.15], [12.23, 1.9, 9.0], [1.71, 10.93, 6.21], [9.02, 9.91, 0.3], [8.39, 1.13, 0.73], [3.53, 2.89, 2.17], [5.77, 6.4, 4.99], [9.25, 2.65, 10.73], [11.81, 2.89, 12.39], [10.17, 2.18, 1.31], [1.03, 9.62, 10.71], [7.51, 2.71, 0.75], [9.68, 8.4, 11.42], [0.56, 3.76, 5.42], [4.03, 12.14, 3.49], [6.12, 10.56, 9.31], [9.93, 1.91, 3.79], [4.77, 1.47, 3.38], [11.08, 9.01, 6.36], [7.61, 2.23, 3.47], [3.48, 4.97, 6.18], [12.73, 2.01, 6.67], [1.93, 12.34, 7.43], [5.41, 9.22, 7.83], [10.87, 5.01, 11.91], [7.07, 1.88, 5.51], [3.72, 2.68, 6.5], [9.54, 11.94, 0.86], [11.64, 0.71, 11.26], [2.24, 6.89, 10.31], [2.89, 3.76, 4.33]], "Si": [[8.6, 12.81, 1.61], [8.01, 0.74, 5.72], [8.87, 11.67, 9.8], [5.67, 0.13, 10.96], [3.6, 12.2, 11.64], [3.13, 5.44, 7.55], [2.52, 5.74, 1.78], [1.82, 0.27, 10.49], [8.59, 3.71, 9.91], [7.86, 5.46, 11.31], [6.03, 2.94, 0.82], [11.58, 4.36, 3.04], [1.49, 12.5, 1.81], [12.08, 8.55, 2.64], [0.42, 2.92, 2.39], [5.72, 7.9, 5.05], [7.04, 2.99, 8.38], [8.32, 7.11, 9.7], [0.38, 0.84, 3.46], [9.37, 0.52, 3.78], [6.74, 6.46, 8.15], [10.96, 6.59, 3.03], [9.9, 8.76, 12.84], [6.27, 4.7, 2.38], [8.08, 3.63, 3.3], [1.3, 9.47, 12.15], [5.09, 1.13, 1.96], [3.49, 8.25, 5.27], [2.16, 0.7, 8.25], [9.99, 10.81, 7.93], [9.65, 5.07, 12.76], [5.89, 9.9, 1.57], [10.31, 3.65, 6.72], [3.29, 5.96, 10.81], [9.65, 6.81, 4.92], [3.19, 0.73, 0.63], [6.5, 8.5, 7.13], [10.45, 4.61, 8.83], [9.48, 6.87, 1.29], [4.88, 3.26, 9.41], [12.02, 7.8, 10.09], [11.08, 7.53, 6.6], [2.75, 3.74, 10.43], [12.16, 9.23, 0.46], [2.9, 11.25, 3.11], [4.84, 5.59, 9.14], [6.89, 8.58, 3.17], [12.56, 12.4, 11.13], [6.47, 12.07, 2.17], [0.24, 11.33, 0.27], [0.83, 8.55, 4.18], [1.39, 4.26, 8.61], [2.07, 2.14, 11.92], [2.69, 7.59, 3.2], [10.41, 9.92, 3.37], [5.86, 2.43, 11.36], [9.75, 1.41, 7.15], [2.37, 7.58, 7.18], [8.71, 4.68, 5.33], [11.23, 12.48, 6.81], [0.45, 2.22, 8.02], [5.71, 9.03, 12.23], [6.25, 6.77, 12.56], [2.54, 3.72, 2.89], [10.41, 6.92, 8.73], [7.23, 6.73, 1.8], [2.66, 9.48, 8.51], [0.43, 7.14, 5.99], [6.66, 11.94, 9.07], [8.71, 8.96, 4.58], [6.81, 11.86, 6.7], [11.97, 3.5, 5.15], [2.19, 10.2, 5.01], [8.22, 9.97, 6.63], [11.42, 12.51, 4.48], [4.09, 1.83, 7.67], [0.68, 5.51, 0.32], [3.41, 8.68, 12.71], [0.3, 3.19, 0.11], [3.66, 9.37, 2.03], [3.98, 6.42, 0.09], [9.82, 3.57, 1.72], [6.91, 4.6, 6.74]]}}, "density": {"method": "It's an input.", "g_per_cm3": 1.87}, "pressure": {"method": "The static pressure at that density, in r²SCAN+rVV10 by our DFT code.", "known_error": "It was within 1.5 GPa of VASP's in 19 films. It depends on the quench, and isn't a prediction of a deposited film's stress.", "gpa": 3.7}, "thermal_conductivity": {"method": "Calculated by the harmonic theory of Allen and Feldman, in r²SCAN+rVV10 without spin, by our plane-wave PAW DFT code. That relaxed the cell's atoms again at its volume, to 0.003 eV/Å, and found its force constants by perturbation theory, at 500 eV and the k-point (¼, ¼, ¼). They were interpolated to 4×4×4 wavevectors. The long-ranged forces of the Born charges are left out in this cell, where the filled and empty levels at that k-point, which may be a defect's, lie within 0.5 eV, and the levels there are smeared by 0.05 eV. A mode's diffusivity sums its couplings to the others by the heat flux, and we gave that sum's delta function a Gaussian's standard deviation of 1.1 meV, which is four spacings of the lower half of the modes. The modes have Bose–Einstein statistics, and the structure is frozen at every temperature. Anharmonicity, the long free paths of sound waves, any electrons' heat and a film's interfaces are left out.", "known_error": "It failed its check, and can read far too low. For 17 films of silicon nitride, silicon and carbon at room temperature, it gave a median 0.7 of the measured value, and 0.4 to 1.0 for eight in ten. It told them apart no better than one constant does. Hydrogenated silicon came out at a third of the measured value, and a bulk diamond-like carbon at under a tenth. Three carbon films read 0.8 to 1.5 at room temperature, and 0.4 to 0.9 at 100 K.", "at_300_k_w_per_m_k": 0.462, "along_x_y_and_z_at_300_k_w_per_m_k": [0.463, 0.459, 0.465], "by_temperature_w_per_m_k": {"100 K": 0.29, "150 K": 0.36, "200 K": 0.407, "250 K": 0.439, "300 K": 0.462, "400 K": 0.49, "500 K": 0.505, "600 K": 0.514}}, "run_times": ["r²SCAN+rVV10 relaxation, perturbation theory and Allen–Feldman sums in our DFT code (145 atoms): 2,504 s on 16 vCPUs (AMD EPYC)."]}